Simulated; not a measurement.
{"formula": "CdF2", "space_group": "Fm-3m", "property": "band gap under pressure", "method": {"name": "r²SCAN, from cells of slightly less and more volume with the shape and atoms relaxed, at 0 K", "program": "our DFT code", "known_error": "In our tests of r²SCAN on nine mostly stiff crystals without moments, the gap's dE/d ln V was on average 1.0 eV from the measured one and its dE/dP 7 meV per GPa, though a soft crystal's error per GPa can be many times that."}, "notes": ["The remaining notes are on the crystal's structure and ground state.", "The gap of a halide in r²SCAN is typically 25 to 35% too narrow, by our tests."], "structure": {"cell": {"a": 5.389}, "sites": [["Cd", "4a", 0, 0, 0], ["F", "8c", 0.25, 0.25, 0.25]], "relaxed_in": "r²SCAN", "starting_structure": "a measured one from the Crystallography Open Database"}, "values": {"gap_slope_with_pressure_meV_per_GPa": 32.7, "gap_slope_with_log_volume_eV": -3.7, "least_direct_gap_slope_with_log_volume_eV": -2.37, "hydrostatic_bulk_modulus_GPa": 113}, "measured": ["Measured: bulk modulus 105.4 GPa (adiabatic).", "Measured: bulk modulus 105.4 GPa (fluorite, 295 K, adiabatic, ultrasonic pulse).", "Measured: bulk modulus 100.53 GPa (fluorite, 295 K, isothermal, ultrasonic pulse)."], "ground_state": {"method": "r²SCAN", "program": "our DFT code", "energy_above_hull_meV_per_atom": 0, "band_gap_eV": 3.79, "magnetic_order": "none"}, "notes_on_the_results": {"notes": ["With 2% less and more volume (steps of 0.02 in ln V), and the shape and atoms relaxed, the pressure changes by +2.37 and −2.15 GPa, which is a bulk modulus of 113 GPa.", "The r²SCAN gap changes by +74 meV when squeezed and by −74 meV when stretched, so dE/d ln V is −3.70 eV and dE/dP is 32.7 meV per GPa.", "The least direct gap changes by +47 meV when squeezed and by −48 meV when stretched, so its dE/d ln V is −2.37 eV and its dE/dP is 20.9 meV per GPa.", "The remaining notes are on the crystal's structure and ground state.", "Only estimates put some other structures of this formula higher, so one may still be lower. They rest on stored DFT results in our DFT code's r²SCAN+rVV10 and VASP's r²SCAN+D4, shifted by a fit to the scale of our DFT code's r²SCAN. Only the shift depends on structures that a learned potential relaxed."]}, "run_times": {"this_property": ["Our DFT code, r²SCAN relaxation in a fixed cell, 3 runs (3 atoms, 1,024 k-points, 1 step): 5 s each on 4 vCPUs (AMD EPYC), summing to 15 s.", "Our DFT code, r²SCAN single point with band energies, 3 runs (3 atoms, 6×6×6 k-mesh): from 3 s to 5 s (both of those: bands at 29 k-points) on 4 vCPUs (AMD EPYC), summing to 12 s.", "Together these used 1.8 vCPU-minutes."]}}